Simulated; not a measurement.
{"formula": "CaP4O11", "space_group": "Cmce", "property": "point defect", "of": {"defect": "O vacancy", "site": ["O", "16g", 0.1266, 0.1502, 0.601]}, "method": {"name": "HSE06 supercell at one k-point, with the atoms held where r²SCAN left them after a search in PBEsol, and corrected for its size", "program": "VASP 6.6.1, with our DFT code for the band gap and the permittivities, and pydefect 0.10.1 for the correction", "known_error": "Seven anion vacancies' levels were 0.5 eV from measured ones on average."}, "notes": ["Only the nearest neighbours are listed, so longer bonds may be left out.", "The remaining notes are on the crystal's structure and ground state.", "The gap in r²SCAN is typically 20 to 30% too narrow, by our tests."], "caution": "Some of these results are doubtful; see the notes after them.", "structure": {"cell": {"a": 12.715, "b": 12.182, "c": 12.708}, "sites": [["Ca", "8f", 0, 0.2335, 0.0281], ["P", "8d", 0.1792, 0, 0], ["P", "8f", 0, 0.094, 0.2876], ["P", "16g", 0.1736, 0.0619, 0.6622], ["O", "8e", 0.25, 0.3905, 0.25], ["O", "8f", 0, 0.1339, 0.3969], ["O", "8f", 0, 0.1667, 0.1958], ["O", "16g", 0.0979, 0.0096, 0.2697], ["O", "16g", 0.1251, 0.1047, 0.9788], ["O", "16g", 0.1266, 0.1502, 0.601], ["O", "16g", 0.2386, 0.0238, 0.403]], "relaxed_in": "r²SCAN", "starting_structure": "a calculated one from the Materials Project"}, "values": {"host_band_gap_eV": 7.4, "stable_charges": [2, 0], "further_charges_may_be_stable": true, "transition_levels": [{"charges": "+2/0", "above_valence_band_eV": 1.52, "below_conduction_band_eV": 5.89}]}, "ground_state": {"method": "r²SCAN", "program": "our DFT code", "energy_above_hull_meV_per_atom": 0, "magnetic_order": "none"}, "notes_on_the_results": {"notes": ["Charges from +2 to 0 were calculated, in a supercell of 128 atoms whose images lie 12.2 Å apart. There, at one mean-value k-point, away from Γ, VASP relaxed about 14 defect structures with PBEsol, and then, with r²SCAN, the best at each charge that the defect held. A relaxation stops, often at its first step in the second functional, once it is predicted to gain under 4 meV more in the first or 8 meV in the second, and that gain is counted. One that runs out of steps may have up to 50 meV left. The size correction (after Kumagai and Oba) uses a static permittivity of 3.9 to 5.7 by axis. Of the two sites on which it settled, it is on the one that is lowest at a charge of +2, by 0.46 eV in PBEsol. Its other charges were started only there, and on another site its levels may differ. Of the seven sites that O has, only three were calculated.", "VASP then ran HSE06 on three of the defect's structures and on the perfect cell, with the atoms held. Those are the states that were stable in r²SCAN or might become so, and the hybrid hasn't tested any other charge. The valence-band top is the perfect cell's highest level, moved by r²SCAN's step from its k-point to the true top, and the gap of 7.4 eV is HSE06's by our DFT code.", "As the Fermi level rises through the gap, the defect's charge goes from +2 to 0. (+2/0) lies 1.52 eV above the valence-band top and 5.89 eV below the conduction-band bottom. It takes more than one electron at once (negative U), and there the charge +1 lies 0.40 eV higher. No negative state was found to be stable in the gap.", "Counting from the valence-band top, the study from r²SCAN's energies, in the same gap, has (+2/0) at 1.56 eV.", "At a charge of +2, one O atom nearby moves 1.6 Å, to lie between two empty sites, and then has 2 P at 1.60 to 1.66 Å, while 2 other O atoms move 0.9 to 1.1 Å towards the site. At a charge of 0, its nearest P (at first 1.45 Å away) moves about 0.2 Å inwards.", "At a charge of +2 at least one starting structure didn't settle, or rearranged the whole cell, and is left out. It didn't settle on every site, so a lower one may have been missed. No run was made at a negative charge, since the search stops where PBEsol shows no level of the defect's own for more electrons, so such a state isn't ruled out.", "HSE06 often makes so wide a gap too narrow, by a few tenths of an eV or, in the widest, by over 2 eV, so levels may lie further from one edge or both than is given, and one just inside the true gap may be missed.", "At +2 the search also started with the cation that has lost its O bonded to another anion nearby. The sites were compared without such starts, which only the reported one had. Where that left a charge with several likely forms, r²SCAN relaxed each, and chose among them. A lower form that none of the starts leads to isn't ruled out."]}, "run_times": {"this_property": ["Our DFT code, r²SCAN single point (64 atoms, 16 k-points): 17 s on 16 vCPUs (Intel Xeon).", "Our DFT code, HSE06 single point with band energies (64 atoms, 8 k-points, bands at 1 k-point): 4.5 min on 32 vCPUs (Intel Xeon).", "Our DFT code, r²SCAN single point with band energies (64 atoms, 32 k-points, bands at 4 k-points): 11 s on 16 vCPUs (AMD EPYC).", "Our DFT code, r²SCAN DFPT Γ-point phonons, permittivity and Born charges with their ground state (64 atoms, 16 k-points, further k-points of its own for the field's response): 9.6 min on 16 vCPUs (Intel Xeon).", "pydefect, finite-size charge corrections, 14 runs: 2 to 3 s each on 4 vCPUs, summing to 36 s.", "Its runs, timed or not, include those on the perfect crystal, and the semilocal search for the defect's structures."]}}